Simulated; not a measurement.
{"formula": "Ba2AgWO6", "space_group": "C2/m", "property": "relaxed structure and formation energy", "method": {"name": "r²SCAN", "program": "dft", "known_error": "On oxides and halides in our tests, it missed measured formation enthalpies by 0.07 eV per atom and volumes by 1% on average. Its competing phases and elements may have used one too. Put on one zero, their energies agreed within 0.13 meV per atom in nine of ten, but about one magnetic run in fifty ended in another state."}, "notes": ["A learned potential took the relaxation's first steps, and DFT finished it. No distortion of lower symmetry was looked for, except any that an order of spins or orbitals brings, so the crystal may be unstable against one.", "The values with spin–orbit coupling rest on a further run, with no atom moved and the spins started along c. All the others leave it out.", "The hull is built from a list of measured and predicted phases of these elements, in the same method. Most of those were relaxed by a learned potential and then loosely by DFT, which in a few left the potential's cell as it was.", "In our tests the cohesive energies of 22 transition metals missed by 0.4 eV per atom on average, and a compound carries its elements' errors in proportion.", "A label such as O1 counts that element's sites, in the structure's order.", "The formation energy is relative to fcc Ag, bcc Ba, bcc W and O₂ molecules.", "Our list of phases has no other structure of this formula, so none was compared.", "Its gap is called direct or indirect in the zone of the magnetic cell, which is twice as large as the crystal's primitive cell and folds its bands.", "r²SCAN can choose the wrong magnetic order, or give one to a crystal that really has none."], "caution": "Some of these results are doubtful; see the notes after them.", "values": {"formation_energy_eV_per_atom": -2.359, "energy_above_hull_meV_per_atom": 42, "cohesive_energy_eV_per_atom": 5.55, "band_gap_eV": 0.57, "gap_is_direct": false, "least_direct_gap_eV": 0.63, "density_g_per_cm3": 7.52, "volume_Å3_per_atom": 14.62, "magnetic_order": "antiferromagnetic", "kind_of_order_is_decided_in_this_method": true, "net_moment_μB_per_formula_unit": 0.0, "formation_energy_with_spin_orbit_eV_per_atom": -2.354, "band_gap_with_spin_orbit_eV": 0.56, "dimensions_of_bonding": 3, "is_polar": false, "nearest_neighbours_Å": {"W–O": 1.91, "Ag–O": 2.16, "Ba–O": 2.69}, "neighbours": {"Ag": "6 O (4 at 2.16 and 2 at 2.55 Å) [AgO₆ octahedron, uneven bonds]", "Ba": "12 O at 2.69 to 3.19 Å [distorted BaO₁₂ cuboctahedron]", "W": "6 O (2 at 1.91 and 4 at 1.93 Å) [WO₆ octahedron]", "O1": "1 W at 1.91 Å, 1 Ag at 2.55 Å and 4 Ba (1 at 2.69, 2 at 2.89 and 1 at 3.12 Å)", "O2": "1 W at 1.93 Å, 1 Ag at 2.16 Å (W–O–Ag 168°) and 4 Ba (2 at 2.84, 1 at 3.16 and 1 at 3.19 Å)"}, "shortest_distances_of_other_pairs_Å": {"Ba–W": 3.6, "Ag–Ba": 3.62}, "lowest_mixture_of_other_formulas": [{"formula": "Ba3W2O9", "space_group": "R-3c", "share_of_atoms": 0.4, "formation_energy_eV_per_atom": -2.919, "structure_is_from": "the Materials Project"}, {"formula": "Ba2WO5", "space_group": "Pnma", "share_of_atoms": 0.343, "formation_energy_eV_per_atom": -2.951, "structure_is_from": "the Materials Project"}, {"formula": "BaAg2O4", "space_group": "I4_1/a", "share_of_atoms": 0.2, "formation_energy_eV_per_atom": -1.074, "structure_is_by_analogy": true}, {"formula": "Ag3O", "space_group": "P-31m", "share_of_atoms": 0.057, "formation_energy_eV_per_atom": -0.128, "structure_is_from": "the Materials Project"}], "energy_above_that_mixture_meV_per_atom": 42}, "structure": {"cell": {"a": 10.542, "b": 5.727, "c": 5.769, "beta": 122.89}, "sites": [["Ag", "2a", 0, 0, 0], ["Ba", "4i", 0.2498, 0, 0.7443], ["W", "2d", 0, 0.5, 0.5], ["O", "4i", 0.2865, 0, 0.2437], ["O", "8j", 0.0236, 0.263, 0.2894]], "relaxed_in": "r²SCAN", "before_relaxation": {"source": "a calculated one from the Alexandria database", "space_group": "C2/m", "cell": {"a": 10.759, "b": 5.8, "c": 5.867, "beta": 122.23}, "sites": [["Ag", "2a", 0, 0, 0], ["Ba", "4i", 0.2489, 0, 0.7401], ["W", "2d", 0, 0.5, 0.5], ["O", "4i", 0.2904, 0, 0.2334], ["O", "8j", 0.0335, 0.2619, 0.3003]]}}, "notes_on_the_results": {"notes": ["Through its 6 O, Ag shares faces with 8 Ba, and corners with 6 W. Through its 12 O, Ba shares faces with 4 Ag, 6 Ba and 4 W, and corners with 12 Ba. Through its 6 O, W shares faces with 8 Ba, and corners with 6 Ag.", "Without a U, the gap in r²SCAN of a compound with moments on an open d shell can be several times too narrow."]}, "run_times": {"relaxation_and_ground_state": ["The learned potential PET-MAD, first guess at the structure, which DFT may not use (10 atoms): 9 s on 4 vCPUs (AMD EPYC).", "r²SCAN single point, 5 runs (10 atoms): from 8 s (5×5×5 k-mesh, light settings) to 19 s (5×5×5 k-mesh, spin-polarised, light settings) on 4 vCPUs (AMD EPYC), summing to 69 s.", "r²SCAN single point, 8 runs (spin-polarised): from 9 s (20 atoms, 64 k-points, light settings) to 20 s (20 atoms, 147 k-points) on 16 vCPUs (AMD EPYC), summing to 1.8 min.", "r²SCAN relaxation (10 atoms, 300 k-points, spin-polarised, 6 steps): 18 s on 16 vCPUs (AMD EPYC).", "r²SCAN single point with band energies, 4 runs (20 atoms, spin-polarised): from 15 s (50 k-points, bands at 14 k-points) to 37 s (147 k-points, bands at 133 k-points) on 16 vCPUs (AMD EPYC), summing to 98 s.", "r²SCAN+SOC single point with band energies (20 atoms, 50 k-points, bands at 14 k-points): 1.8 min on 16 vCPUs (AMD EPYC).", "Together these used 94 vCPU-minutes."]}}